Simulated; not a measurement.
{"formula": "LiBiMnF6", "space_group": "P-31c", "property": "orbital make-up of the electronic states", "method": {"name": "r²SCAN+U (U = 1.7 eV on Mn), with Löwdin's projections of the states", "program": "our DFT code", "known_error": "In our tests on eleven compounds of Cr to Ni, VASP's U, which acts on other orbitals than our DFT code's, gave the d states 1 to 9 points more of the valence edge, in one made the lowest empty state another band's, and moved the d states' centre up by up to 0.4 eV and the anion's p down by up to 0.6 in the five where those were compared, while another choice of orbitals often changes a share by 10 to 60% of itself."}, "notes": ["Our DFT code projects the states on free atoms' orbitals, made orthogonal by Löwdin's method, and our own script averages over energy, so counts and shares are approximate.", "A shell's centre is the mean energy of the middle 80% of its filled states, over all its element's atoms, and its marks are the means around their 10% and 90% points. Its count includes its share of the bonds, so a formally empty shell has one too.", "What a shell has below the lowest energy that is counted, as in the 2s bands of N, O and F, is left out, so its count can be short.", "Energies are from the valence-band top, and states are counted down to −12 eV, or −17 for Bi 6s. A shell may have gaps between its marks, so its centre is a mean and needn't be a level. Weight in a distant band can pull a mark far out, and the centre too.", "The U lowers the filled states of the shell that it acts on and raises the empty ones, so these figures depend on its size.", "The shares of the highest filled and the lowest empty state are means over any states that are degenerate with them. Those within 0.3 eV can differ, since a flatter band nearby can outweigh that state.", "The rest of the states lies in shells that aren't named, such as most elements' outer s, or in no orbital, as between the atoms. Most metals' empty p shells aren't projected on, so their neighbours' counts and shares take in part of that weight.", "These states are calculated without spin–orbit coupling, which would split Bi 6p.", "The remaining notes are on the crystal's structure and ground state.", "In our tests on five chlorides and bromides, the gap in r²SCAN with a U was up to 1.5 eV too narrow. We have tested no fluoride, whose gap may be several eV too narrow.", "With spin–orbit coupling a gap in r²SCAN+U is usually too narrow, so it needn't be nearer the real one than the gap without.", "r²SCAN+U can choose the wrong magnetic order, or give one to a crystal that really has none."], "caution": "The crystal's structure or ground state is in some doubt; see the notes after the results.", "structure": {"cell": {"a": 5.292, "c": 9.973}, "sites": [["Li", "2c", "1/3", "2/3", 0.25], ["Bi", "2b", 0, 0, 0], ["Mn", "2d", "2/3", "1/3", 0.25], ["F", "12i", 0.011, 0.3532, 0.1358]], "relaxed_in": "r²SCAN+U (U = 1.7 eV on Mn)", "starting_structure": "a calculated one from the Alexandria database"}, "values": {"filled_shells": {"Bi 6s": {"electrons_per_atom": 1.9, "centre_eV": -8.65, "lower_mark_eV": -10.4, "upper_mark_eV": -2.0}, "Bi 6p": {"electrons_per_atom": 0.9, "centre_eV": -5.64, "lower_mark_eV": -6.2, "upper_mark_eV": -3.9}, "Mn 3d": {"electrons_per_atom": 5.1, "centre_eV": -1.75, "lower_mark_eV": -5.1, "upper_mark_eV": -0.1}, "F 2p": {"electrons_per_atom": 5.7, "centre_eV": -4.34, "lower_mark_eV": -5.8, "upper_mark_eV": -3.0}}, "shares_within_0.3_eV_of_the_valence_band_top_percent": {"Mn 3d": 68, "F 2p": 27, "Bi 6p": 1, "Bi 6s": 1, "the rest": 2}, "shares_within_0.3_eV_of_the_conduction_band_bottom_percent": {"Bi 6p": 65, "F 2p": 12, "Mn 3d": 2, "the rest": 20}, "shares_of_the_highest_filled_state_percent": {"Mn 3d": 63, "F 2p": 32, "Bi 6s": 3, "the rest": 2}, "shares_of_the_lowest_empty_state_percent": {"Bi 6p": 61, "F 2p": 11, "the rest": 28}}, "ground_state": {"method": "r²SCAN+U", "program": "our DFT code", "energy_above_hull_meV_per_atom": 33, "magnetic_order": "antiferromagnetic", "kind_of_order_is_decided_in_this_method": false}, "notes_on_the_results": {"notes": ["The remaining notes are on the crystal's structure and ground state.", "The magnetic order is undecided, since the lowest states are too close to rank with confidence.", "The gap depends on the order: in r²SCAN+U and on the same k-points, another state, with a net moment of 5.0 μB per formula unit, has a gap that is 0.25 eV narrower."]}, "run_times": {"this_property": ["Our DFT code, r²SCAN+U single point with density of states (18 atoms, 108 k-points, 864-point k-mesh for the density of states, spin-polarised): 31 s on 16 vCPUs (AMD EPYC)."]}}